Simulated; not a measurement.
{"formula": "MoS2", "space_group": "P6_3/mmc", "property": "point defect", "of": {"defect": "Br on S's site"}, "method": {"name": "HSE06 supercell at one k-point, with the atoms relaxed from where r²SCAN+rVV10 left them after a search in PBEsol, and corrected for its size, with r²SCAN+rVV10's changes of energy in a larger supercell of 114 atoms", "program": "VASP 6.6.1, with our DFT code for the band gap and the permittivities, and pydefect 0.10.1 for the correction", "known_error": "Twenty donors' levels were 0.13 eV from measured ones on average, but the eight deeper than 0.1 eV were 0.3 off and the worst 1.2; those tests had no larger supercell and no relaxation in the hybrid. This method failed a later check on impurities of many sorts, though it would have passed without the cases in Ge. It missed 11 of 52 measured levels, and we allowed at most a fifth. With each missed one put at a band edge, it was off by 17% of the gap on average, and a guess of mid-gap by 24%. That leaves out 54 more, which it hadn't settled or hadn't been run for. Of the 33 in hosts other than Ge it missed 2, and was off by 9%, against that guess's 24%."}, "notes": ["Charges from +1 to −1 were calculated, in a supercell of 54 atoms whose images lie 9.5 Å apart. There, at one mean-value k-point, away from Γ, VASP relaxed nine defect structures with PBEsol, and then, with r²SCAN+rVV10, the best at each charge that the defect held. A relaxation stops, often at its first step in the second functional, once it is predicted to gain under 4 meV more in the first or 8 meV in the second, and that gain is counted. One that runs out of steps may have up to 50 meV left. The size correction (after Kumagai and Oba) uses a static permittivity of 5.8 to 14.8 by axis.", "Only the nearest neighbours are listed, so longer bonds may be left out."], "caution": "The crystal's structure or ground state is in some doubt; see the notes after the results.", "structure": {"cell": {"a": 3.173, "c": 12.435}, "sites": [["Mo", "2c", "1/3", "2/3", 0.25], ["S", "4f", "1/3", "2/3", 0.6249]], "relaxed_in": "r²SCAN+rVV10", "starting_structure": "a measured one from the Crystallography Open Database"}, "values": {"host_band_gap_eV": 1.45, "stable_charges": [1, 0], "transition_levels": [{"charges": "+1/0", "above_valence_band_eV": 0.91, "below_conduction_band_eV": 0.54}], "capture_of_a_carrier": {"charge_before": 0, "captures": "hole", "zero_phonon_line_eV": 0.91, "relaxation_energy_eV": 0.2, "mean_phonon_energy_meV": 28, "huang_rhys_factor": 7.3, "classical_barrier_to_nonradiative_capture_eV": 0.63, "emission_peak_if_radiative_eV": 0.71, "emission_width_at_300_K_eV": 0.25}}, "ground_state": {"method": "r²SCAN+rVV10", "program": "our DFT code", "energy_above_hull_meV_per_atom": 0, "magnetic_order": "none"}, "notes_on_the_results": {"notes": ["VASP then relaxed the perfect cell and four of the defect's structures in HSE06, on the same lattice but without dispersion forces. The perfect cell's atoms moved by up to 0.02 Å, which gained 0.19 eV, and the defect's structures were given the same moves beforehand. The valence-band top is the perfect cell's highest level, moved by r²SCAN's step from its k-point to the true top. The gap of 1.45 eV is HSE06's by our DFT code on r²SCAN's structure, less the 0.02 eV by which relaxing narrowed it at the cell's k-point.", "With r²SCAN+rVV10, VASP also relaxed the states that are stable or nearly so in a larger supercell, of 114 atoms whose images lie 13.8 Å apart, and corrected them likewise. That changed their energies by −0.05 eV at +1, −0.02 eV at 0 and −0.05 eV at −1. HSE06 wasn't run in that cell, and its energies at those charges are given the same changes.", "As the Fermi level rises through the gap, the defect's charge goes from +1 to 0. (+1/0) lies 0.91 eV above the valence-band top and 0.54 eV below the conduction-band bottom. No negative state was found to be stable in the gap (though the crossing (0/−1) lies only 0.02 eV inside the conduction band).", "Counting from the valence-band top, the study from r²SCAN+rVV10's energies, in HSE06's gap of 1.47 eV on r²SCAN's structure, has (+1/0) at 0.99 eV; (0/−1) at 1.39 eV.", "At a charge of +1, it has 3 Mo at 2.56 Å, where S had 3 Mo at 2.39 Å. At a charge of 0, with one unpaired electron and 57% of the atoms' spin on one Mo, it has 3 Mo at 2.58 to 2.77 Å and 2 S at 3.14 Å, where S had 3 Mo at 2.39 Å and 2 S at 3.17 Å, and lies 0.3 Å off the site.", "The defect's own relaxation in HSE06 gained 0.00 eV at +1, 0.02 eV at 0 and 0.03 eV at −1.", "At a charge of 0 the defect can capture a hole from the valence-band top, which frees 0.91 eV. The atoms then move, by 1.8 amu^½ Å in mass-weighted distance, and give 0.20 eV to phonons, so the emission peaks at 0.71 eV. By the forces that set off that motion, the phonons' mean energy is 28 meV, and so the Huang–Rhys factor is 7.3. That makes the band 0.18 eV wide at half its height in the cold, and 0.25 eV at 300 K. The two states' parabolas cross 0.63 eV up, which is the classical barrier to capture without light. Any error in HSE06's gap passes into these energies. Stiff modes rule the phonons' mean energy, so the Huang–Rhys factor is a lower bound. In our one test, HSE06 put the emission of C in GaN 0.6 eV too low.", "The functionals r²SCAN+rVV10, HSE06 and DD-RSH-CAM agree that this defect can turn positive (a donor level), but not on whether it can also turn negative (an acceptor level): in r²SCAN+rVV10 and DD-RSH-CAM it is stable at a charge of +1, 0 and −1; in HSE06 at +1 and 0. A level counts here however deep it is, and needn't dope the crystal. Of the levels that can be compared, (+1/0) differs most: r²SCAN+rVV10, HSE06 and DD-RSH-CAM put it 67%, 63% and 60% of the way up their gaps, and differ by 7% of the gap. These results aren't independent: each hybrid starts from r²SCAN+rVV10's structures and spins and tries no other charge, and r²SCAN+rVV10 takes HSE06's band edges.", "The remaining notes are on the crystal's structure and ground state.", "At its size, the gap in r²SCAN+rVV10 is typically 20 to 40% too narrow, by our tests, and can be under half the real one."]}, "run_times": {"this_property": ["Our DFT code, r²SCAN single point, 2 runs (6 atoms): 4 s (98 k-points) and 9 s (432 k-points) on 4 vCPUs (Intel Xeon).", "Our DFT code, r²SCAN single point with band energies, 4 runs (6 atoms): from 7 s (98 k-points, bands at 8 k-points) to 11 s (98 k-points, bands at 79 k-points) on 4 vCPUs (Intel Xeon), summing to 34 s.", "Our DFT code, HSE06 single point with band energies (6 atoms, 243 k-points, bands at 4 k-points): 47 s on 16 vCPUs (Intel Xeon).", "Our DFT code, r²SCAN DFPT Γ-point phonons, permittivity and Born charges with their ground state (6 atoms, 243 k-points, further k-points of its own for the field's response): 12 s on 16 vCPUs (Intel Xeon).", "pydefect, finite-size charge corrections, 23 runs: 2 to 4 s each on 4 vCPUs (AMD EPYC), summing to 61 s.", "Its runs, timed or not, include those on the perfect crystal, and the semilocal search for the defect's structures."]}}